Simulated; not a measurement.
{"formula": "Rb2AgAs3Se6", "space_group": "P2_1/c", "property": "point defect", "of": {"defect": "Rb vacancy", "site": ["Rb", "4e", 0.0799, 0.1105, 0.2328]}, "method": {"name": "HSE06 supercell at one k-point, with the atoms held where r²SCAN+rVV10 left them after a search in PBEsol, and corrected for its size", "program": "VASP 6.6.1, with our DFT code for the band gap and the permittivities, and pydefect 0.10.1 for the correction"}, "notes": ["Charges from +1 to −1 were calculated, in a supercell of 96 atoms whose images lie 14.9 Å apart. There, at one mean-value k-point, away from Γ, VASP relaxed seven defect structures with PBEsol, and then, with r²SCAN+rVV10, the best at each charge that the defect held. A relaxation stops, often at its first step in the second functional, once it is predicted to gain under 4 meV more in the first or 8 meV in the second, and that gain is counted. One that runs out of steps may have up to 50 meV left. The size correction (after Kumagai and Oba) uses a static permittivity of 8.1 to 10.9 by axis. Of two sites it is on the one that is lowest at a charge of −1, by 0.02 eV in PBEsol. Its other charges were started only there, and on another site its levels may differ.", "The remaining notes are on the crystal's structure and ground state.", "r²SCAN+rVV10 puts Cu's and Ag's filled d levels too high, so such a compound's gap is typically 0.6 to 1.1 eV too narrow, and can close."], "caution": "Some of these results are doubtful; see the notes after them.", "values": {"stable_charges": null, "transition_levels": null}, "structure": {"cell": {"a": 12.712, "b": 7.702, "c": 18.233, "beta": 128.44}, "sites": [["Rb", "4e", 0.0799, 0.1105, 0.2328], ["Rb", "4e", 0.2763, 0.6299, 0.6104], ["Ag", "4e", 0.0285, 0.0057, 0.425], ["As", "4e", 0.2811, 0.0905, 0.6541], ["As", "4e", 0.3399, 0.5442, 0.3684], ["As", "4e", 0.3898, 0.1613, 0.5065], ["Se", "4e", 0.0858, 0.2358, 0.0505], ["Se", "4e", 0.1578, 0.6783, 0.231], ["Se", "4e", 0.2241, 0.1051, 0.9182], ["Se", "4e", 0.2531, 0.5832, 0.9567], ["Se", "4e", 0.3855, 0.2113, 0.8086], ["Se", "4e", 0.4567, 0.2354, 0.6606]], "relaxed_in": "r²SCAN+rVV10", "starting_structure": "a measured one from the Crystallography Open Database"}, "ground_state": {"method": "r²SCAN+rVV10", "program": "our DFT code", "energy_above_hull_meV_per_atom": 0, "magnetic_order": "none"}, "notes_on_the_results": {"notes": ["VASP then ran HSE06 on three of the defect's structures and on the perfect cell, with the atoms held. Those are the states that were stable in r²SCAN or might become so, and the hybrid hasn't tested any other charge. The valence-band top is the perfect cell's highest level, moved by r²SCAN's step from its k-point to the true top, and the gap of 2.1 eV is HSE06's by our DFT code.", "Its levels in HSE06 aren't settled, since not every run finished soundly.", "Counting from the valence-band top, the study from r²SCAN+rVV10's energies, in the same gap, has (0/−1) at 0.17 eV.", "These further numbers aren't settled. HSE06 has only a state at a charge of −1, and so no level."], "on_the_method": {"known_error": "This sort of defect wasn't checked systematically, but donors' levels deeper than 0.1 eV were 0.3 eV from measured ones on average, and anion vacancies' 0.5 eV."}}, "run_times": {"this_property": ["Our DFT code, r²SCAN single point, 2 runs (48 atoms): 16 s (12 k-points) and 36 s (32 k-points) on 16 vCPUs (Intel Xeon).", "Our DFT code, r²SCAN single point with band energies, 4 runs (48 atoms): from 36 s (18 k-points, bands at 4 k-points) to 1.9 min (12 k-points, bands at 43 k-points) on 16 vCPUs, summing to 4.4 min.", "Our DFT code, HSE06 single point with band energies (48 atoms, 4 k-points, bands at 3 k-points): 3.0 h on 32 vCPUs (Intel Xeon).", "Our DFT code, r²SCAN DFPT Γ-point phonons, permittivity and Born charges with their ground state (48 atoms, 12 k-points, further k-points of its own for the field's response): 9.8 min on 16 vCPUs (Intel Xeon).", "pydefect, finite-size charge corrections, 17 runs: 2 to 3 s each on 4 vCPUs, summing to 38 s.", "Its runs, timed or not, include those on the perfect crystal, and the semilocal search for the defect's structures."]}}